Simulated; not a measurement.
{"formula": "GeSe", "space_group": "Pnma", "property": "relaxed structure and ground state", "method": {"name": "vdW-DF3-opt2", "program": "VASP 6.6.1", "in_general": "The crystal is relaxed with density functional theory in VASP, a plane-wave PAW code, using vdW-DF3-opt2, a nonlocal van der Waals functional, with spin. DFT starts from a learned potential's guess (PET-MAD or PET-OMat) where that lies near the starting structure, and from the starting structure too where the guess goes far. A few collinear magnetic orders are tried wherever a moment survives, and the relaxation keeps the starting symmetry unless such an order lowers it. All this is at 0 K, for perfectly ordered crystals, without zero-point energy, spin–orbit coupling or a Hubbard U. VASP gives the energies, forces and stresses, and our own optimiser moves the atoms and the cell, with the stress corrected for the finite cutoff."}, "structure": {"cell": {"a": 10.939, "b": 3.882, "c": 4.381}, "sites": [["Ge", "4c", 0.1223, 0.25, 0.112], ["Se", "4c", 0.3548, 0.25, 1.0048]], "relaxed_in": "vdW-DF3-opt2", "starting_structure": "a measured one from the Crystallography Open Database", "before_relaxation": {"space_group": "Pnma", "cell": {"a": 10.79, "b": 3.82, "c": 4.38}, "sites": [["Ge", "4c", 0.121, 0.25, 0.106], ["Se", "4c", 0.352, 0.25, 0.997]]}}, "values": {"volume_Å3_per_atom": 23.26, "density_g_per_cm3": 5.41, "formation_energy_eV_per_atom": -0.246, "band_gap_eV": 0.61, "least_direct_gap_eV": 0.87, "magnetic_order": "none"}, "measured": ["Measured at an unlisted temperature: a = 10.790 Å, b = 3.820 Å and c = 4.380 Å (Okazaki, Journal of the Physical Society of Japan 13, 1151, 1958; COD 1528768). The relaxed volume is 3.0% larger. In the measured cell, the relaxed fractional coordinates put every atom within 0.05 Å of its measured place."], "notes_on_the_results": {"notes": ["Relaxed GeSe: space group Pnma, 8 atoms in the primitive cell, 23.26 Å³ per atom, 5.41 g/cm³", "Neighbours: Ge has 3 Se (1 at 2.59 and 2 at 2.61 Å) [GeSe₃ trigonal pyramid]. Se has 3 Ge (1 at 2.59 and 2 at 2.61 Å). The shortest Ge–Ge distance is 3.45 Å.", "The strongest bonds, judged by their lengths, form layers, and the shortest contact between those is Ge–Se at 3.37 Å.", "Formation energy: −0.246 eV per atom, from Ge (space group Fd-3m) and trigonal Se (space group P3_121).", "Magnetism: no moments survive from a start with parallel spins.", "Band gap (vdW-DF3-opt2): 0.61 eV, indirect, from a point near k = (0, 0, 0.35) to a point near k = (0, 0, 0.05). The least direct gap is 0.87 eV, at a point near k = (0, 0, 0.05). Here k is in the reciprocal axes of the conventional cell."]}, "run_times": {"this_calculation": ["VASP, vdW-DF3-opt2 single point (8 atoms, 24 k-points, spin-polarised, light settings): 27 s on 16 vCPUs (Intel Xeon).", "The learned potential PET-OMat, finite-difference Hessian to precondition DFT's relaxation, 2 runs (8 atoms): 11 to 13 s each on 4 vCPUs (Intel Xeon).", "VASP, vdW-DF3-opt2 relaxation, 2 runs (8 atoms): 2.2 min (100 k-points, 3 steps) and 13 min (60 k-points, 7 steps) on 16 vCPUs.", "VASP, vdW-DF3-opt2 single point with band energies (8 atoms, 100 k-points, bands at 208 k-points): 2.8 min on 16 vCPUs (Intel Xeon).", "Together these used 4.9 vCPU-hours."]}}